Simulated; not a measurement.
{"formula": "SrMnF6", "space_group": "R-3", "property": "refractive index and optical absorption", "method": {"name": "r²SCAN+U by independent particles, moved to HSE06's gap, without excitons, local fields, phonons or spin–orbit coupling", "program": "dft", "known_error": "We have no test on magnets, and in our tests on 54 other crystals with direct gaps over 1.2 eV, it missed the refractive index measured below the gap by 3% on average."}, "notes": ["In a magnet one shift for all transitions is crude, and those within an ion's own shell, which colour many such crystals, are missing.", "The onsets share the error of HSE06's gap. In our tests on 44 magnetic insulators of 3d metals, HSE06 missed the measured gap, mostly an edge of absorption, by 0.7 eV on average, and was usually too wide.", "Coordinates of k are in the reciprocal axes of the conventional cell.", "The remaining notes are on the crystal's structure and ground state.", "In our tests on five chlorides and bromides, the gap in r²SCAN with a U was up to 1.5 eV too narrow. We have tested no fluoride, whose gap may be several eV too narrow.", "r²SCAN+U can choose the wrong magnetic order, or give one to a crystal that really has none."], "caution": "The crystal's structure or ground state is in some doubt; see the notes after the results.", "values": {"refractive_index_at_long_wavelengths": 1.55, "electronic_permittivity": 2.42, "refractive_index_at_589_nm": 1.57, "refractive_index_at_589_nm_by_polarisation": {"across c": 1.57, "along c": 1.58}, "birefringence_at_long_wavelengths": 0.008, "birefringence_at_589_nm": 0.009, "abbe_number": 41, "onset_of_direct_absorption_at_1_per_μm_eV": 5.71, "onset_above_band_gap_eV": 0.13, "onset_of_direct_absorption_at_10_per_μm_eV": 6.43, "direct_absorption_at_589_nm_per_μm": 0, "efficiency_of_an_ideal_solar_cell_0.5_μm_thick_by_direct_absorption_percent": 0.0}, "structure": {"cell": {"a": 5.235, "c": 14.668}, "sites": [["Sr", "3a", 0, 0, 0], ["Mn", "3b", 0, 0, 0.5], ["F", "18f", -0.0306, 0.2644, 0.5718]], "relaxed_in": "r²SCAN+U (U = 1.7 eV on Mn)", "starting_structure": "a calculated one, made by putting other elements into a structure from the Materials Project or the Crystallography Open Database and relaxing it with the learned potential PET-OMat"}, "ground_state": {"method": "r²SCAN+U", "program": "dft", "energy_above_hull_meV_per_atom": 30, "magnetic_order": "ferromagnetic", "kind_of_order_is_decided_in_this_method": false}, "notes_on_the_results": {"notes": ["Every transition is moved up by 1.64 eV, which makes the least direct gap 5.60 eV, as in HSE06. The band gap in HSE06 is 5.58 eV, and without phonons nothing is absorbed between the two.", "The transition across r²SCAN+U's least direct gap, at the zone-boundary point k = (0, 0.5, 1), is forbidden or nearly so: its Kane energy 2|p|²/m is under 0.01 eV. The first transition at that point whose mean Kane energy is 1 eV or more lies 2.45 eV higher.", "The polarisations' onsets lie close together: their spread, from where one reaches 1 per μm to where all do, is 0.07 eV.", "Up to 13 eV, the mean ε₂, smoothed, has peaks of 3.3 at 7.1 eV, 6.1 at 8.2 eV and 3.2 at 9.8 eV.", "The remaining notes are on the crystal's structure and ground state.", "The crystal lies 30 meV per atom above another structure of this formula, one built by analogy with a form of SrCrF₆, in space group R-3m.", "The magnetic order is undecided, since the lowest states are too close to rank with confidence.", "The gap depends on the order: in r²SCAN+U and on the same k-points, another state, with opposed spins and no net moment, has a gap that is 0.10 eV wider."]}, "run_times": {"this_property": ["HSE06 single point with band energies (8 atoms, 50 k-points, bands at 2 k-points, spin-polarised): 10 s on 16 vCPUs (AMD EPYC).", "r²SCAN+U single point with independent-particle optics, 2 runs (8 atoms, 400 k-points, spin-polarised): 40 s (1 k-point for the optics, 25 empty bands) and 4.8 min (36 empty bands) on 4 vCPUs (AMD EPYC).", "Together these used 24 vCPU-minutes."]}}